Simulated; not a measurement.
{"formula": "BiRhSe", "space_group": "P2_13", "property": "point defect", "of": {"defect": "Se vacancy"}, "method": {"name": "r²SCAN supercell at one k-point, searched from several starting structures in PBEsol, corrected for its size, and set against HSE06's band edges", "program": "VASP 6.6.1, with our DFT code for the band edges and the permittivity, and pydefect 0.10.1 for the correction", "known_error": "Seven anion vacancies' levels were 0.6 eV from measured ones on average; formation energies were 0.5 eV off for Schottky and Frenkel pairs, nearly all in halides, and a like calculation of neutral oxygen vacancies was 0.8 eV off."}, "notes": ["Charges from +2 to −2 were calculated, in a supercell of 48 atoms whose images lie 11.0 Å apart. There, at one k-point, VASP relaxed 14 defect structures with PBEsol, and then, with r²SCAN, the best at each charge that the defect held. A relaxation stops, often at its first step in the second functional, once it is predicted to gain under 4 meV more in the first or 8 meV in the second, and that gain is counted. One that runs out of steps may have up to 50 meV left. The size correction (after Kumagai and Oba) uses a static permittivity of 35.", "The remaining notes are on the crystal's structure and ground state.", "The ground state's two gaps alone don't show whether spin–orbit coupling has inverted the bands.", "Without spin–orbit coupling, the gap in r²SCAN of a compound of Pb, Bi or Po can be far wider than the real one, as it is in PbTe and Bi₂Te₃.", "With spin–orbit coupling a gap in r²SCAN is usually too narrow, unless the bands are inverted, so it needn't be nearer the real one than the gap without."], "caution": "Some of these results are doubtful; see the notes after them.", "values": {"host_band_gap_eV": 0.7, "stable_charges": [2, 0], "further_charges_may_be_stable": true, "transition_levels": [{"charges": "+2/0", "above_valence_band_eV": 0.23, "below_conduction_band_eV": 0.47}], "formation_energy_with_fermi_level_at_valence_band_top_eV": {"+2": 1.5, "+1": 1.73, "0": 1.96}, "formation_energy_with_fermi_level_in_mid_gap_eV": 1.96, "growth_for_these_energies": {"favours_the_defect": "most", "chemical_potentials_from_elements_at_0_K_eV": {"Se": -1.05}, "in_equilibrium_with": ["solid RhBi from the Materials Project"]}, "opposite_growth": {"chemical_potentials_from_elements_at_0_K_eV": {"Se": -0.46}, "in_equilibrium_with": ["solid Bi₂Se₃ from the Materials Project", "solid Rh₂Se₃ from the Materials Project"], "adds_to_formation_energy_eV": 0.59}, "capture_of_a_carrier": {"charge_before": 2, "captures": "electron", "zero_phonon_line_eV": 0.47, "relaxation_energy_eV": 0.05, "mean_phonon_energy_meV": null, "huang_rhys_factor": null, "classical_barrier_to_nonradiative_capture_eV": null, "emission_peak_if_radiative_eV": 0.41, "emission_width_at_300_K_eV": 0.12}}, "structure": {"cell": {"a": 6.34}, "sites": [["Bi", "4a", 0.3709, 0.3709, 0.3709], ["Rh", "4a", 0.0127, 0.0127, 0.0127], ["Se", "4a", 0.6219, 0.6219, 0.6219]], "relaxed_in": "r²SCAN", "starting_structure": "a calculated one from the Materials Project"}, "ground_state": {"method": "r²SCAN", "program": "our DFT code", "energy_above_hull_meV_per_atom": 0, "magnetic_order": "none"}, "notes_on_the_results": {"notes": ["Aligned by the mean electrostatic potential, HSE06's valence-band top lies 0.23 eV below r²SCAN's, and its conduction-band bottom 0.03 eV above r²SCAN's, whose gap is 0.44 eV with the supercell's settings. These values leave out spin–orbit coupling, which narrows the ground state's gap by 0.11 eV. Unless it is said below, a deep level stays put while those edges move, so its depth changes by that edge's shift.", "The level (+2/0) takes more than one electron at once, but there the charge +1 lies 0.01 eV higher, so near that a negative U isn't shown.", "At a charge of 0, its 3 nearest Rh (at first 2.56 Å away) move about 0.1 Å outwards, and its nearest Bi (at first 2.76 Å away) moves about 0.55 Å inwards. At a charge of +2, its 3 nearest Rh (at first 2.56 Å away) move about 0.1 Å outwards, and its nearest Bi (at first 2.76 Å away) moves about 0.1 Å outwards.", "At a charge of +2 the defect can capture an electron from the conduction-band bottom, which frees 0.47 eV. The atoms then move, by 1.9 amu^½ Å in mass-weighted distance, and give 0.05 eV to phonons, so the emission peaks at 0.41 eV. They relax too little within the cell for the phonons' energy to be told from noise, but by a classical estimate the band is 0.12 eV wide at half its height at 300 K. As it came, that energy is 16 meV, for a Huang–Rhys factor of 3.3, which is only for information. The two states' parabolas cross 0.83 eV up, which is the classical barrier to capture without light. Any error in HSE06's gap passes into these energies. This capture is at the level (+2/+1), 0.24 eV above the valence-band top and 0.47 eV below the conduction-band bottom. That isn't among the levels above, since the state at a charge of +1 misses being stable by 0.01 eV where it comes nearest. In that state, with one unpaired electron and 38% of the atoms' spin on one Bi and three Rh, its 3 nearest Rh (at first 2.56 Å away) move about 0.1 Å outwards, and its nearest Bi (at first 2.76 Å away) moves by under 0.05 Å on average. With so little relaxation the barrier can't be told from noise either. In our tests in GaN, this method's emission peaks were 0.15 to 0.9 eV too low.", "So near the valence-band top, and at so high a charge, (+2/0) may not lie in the gap at all, given the error of the correction for the cell's size.", "The level (+2/0) lies inside r²SCAN's own valence band, and would leave the gap if it moved with that edge to HSE06's."]}, "run_times": {"this_property": ["Our DFT code, HSE06 single point with band energies (12 atoms, 54 k-points, bands at 4 k-points): 3.2 min on 16 vCPUs (Intel Xeon).", "Our DFT code, HSE06 single point (12 atoms, 54 k-points): 29 s on 16 vCPUs (Intel Xeon).", "Our DFT code, r²SCAN single point with band energies (12 atoms, 5×5×5 k-mesh, bands at 4 k-points): 16 s on 4 vCPUs (Intel Xeon).", "Our DFT code, r²SCAN DFPT Γ-point phonons, permittivity and Born charges with their ground state (12 atoms, 250 k-points, 360-point k-mesh for the field's response in a reduced basis): 33 min on 16 vCPUs (Intel Xeon).", "pydefect, finite-size charge corrections, 15 runs: 2 to 3 s each on 4 vCPUs (AMD EPYC), summing to 34 s.", "Its runs, timed or not, include those on the perfect crystal, and any on an element, but not those behind its hull of competing phases."]}}